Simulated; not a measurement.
{"formula": "La3PtIn", "space_group": "C2/m", "property": "orbital make-up of the electronic states", "method": {"name": "r²SCAN, with Löwdin's projections of the states", "program": "our DFT code", "known_error": "In our tests on 61 crystals, our DFT code and VASP agreed within 0.05 eV on a centre and 1 point on a share nine times in ten, but another choice of orbitals often changes a share by 10 to 60% of itself, and typically moves a centre by 0.1 eV, or by 0.3 for an early metal's d and 0.7 for a metal's p."}, "notes": ["Our DFT code projects the states on free atoms' orbitals, made orthogonal by Löwdin's method, and our own script averages over energy, so counts and shares are approximate.", "A shell's centre is the mean energy of the middle 80% of its filled states, over all its element's atoms, and its marks are the means around their 10% and 90% points. Its count includes its share of the bonds, so a formally empty shell has one too.", "Energies are from the Fermi level, and states are counted down to −12 eV, or −17 for La 5d, In 5s and In 5p. A shell may have gaps between its marks, so its centre is a mean and needn't be a level. Weight in a distant band can pull a mark far out, and the centre too.", "Densities of states are of both spins, and are converged to about 5%, except beside narrow peaks and in dips. Those at the Fermi level are averaged over about 0.1 eV, so beside a steep edge they take in its tail.", "The rest of the states lies in shells that aren't named, such as most elements' outer s, or in no orbital, as between the atoms. Most metals' empty p shells aren't projected on, so their neighbours' counts and shares take in part of that weight.", "The d shell of La is wide enough to take in part of the neighbours' states, so its weight in the filled states and at the Fermi level can be too high.", "The f shell of La is empty in the free atom, so its count is mixed in from other states, and its weight in the filled states and at the Fermi level depends much on the projection.", "These states are calculated without spin–orbit coupling, which would split In 5p and Pt 5d."], "values": {"filled_shells": {"La 5d": {"electrons_per_atom": 2.1, "centre_eV": -1.8, "lower_mark_eV": -4.4, "upper_mark_eV": -0.2}, "La 4f": {"electrons_per_atom": 0.2, "centre_eV": -1.78, "lower_mark_eV": -4.1, "upper_mark_eV": -0.2}, "Pt 5d": {"electrons_per_atom": 8.8, "centre_eV": -3.85, "lower_mark_eV": -4.3, "upper_mark_eV": -3.4}, "In 5s": {"electrons_per_atom": 1.2, "centre_eV": -5.3, "lower_mark_eV": -6.3, "upper_mark_eV": -3.4}, "In 5p": {"electrons_per_atom": 2.2, "centre_eV": -1.35, "lower_mark_eV": -3.3, "upper_mark_eV": -0.4}}, "states_at_the_fermi_level_per_eV_per_atom": 0.82, "mean_states_per_eV_per_atom_in_ranges_from_the_fermi_level": {"−1.5 to 0 eV": 0.79, "−0.3 to 0 eV": 0.95, "0 to 0.3 eV": 0.79, "0 to 1.5 eV": 1.3}, "shares_at_the_fermi_level_percent": {"La 5d": 65, "In 5p": 11, "La 4f": 8, "Pt 5d": 2, "In 5s": 1, "the rest": 13}, "states_at_the_fermi_level_per_eV_per_atom_of_its_element": {"La 5d": 0.89, "La 4f": 0.1, "Pt 5d": 0.1, "In 5s": 0.051, "In 5p": 0.45}}, "structure": {"cell": {"a": 12.726, "b": 5.852, "c": 9.493, "beta": 113.7}, "sites": [["La", "4i", 0.109, 0, 0.2386], ["La", "4i", 0.1599, 0, 0.633], ["La", "4i", 0.3753, 0, 0.1037], ["Pt", "4i", 0.1321, 0, 0.9334], ["In", "4i", 0.3988, 0, 0.546]], "relaxed_in": "r²SCAN", "starting_structure": "a calculated one from the Alexandria database"}, "ground_state": {"method": "r²SCAN", "program": "our DFT code", "energy_above_hull_meV_per_atom": 70, "magnetic_order": "none"}, "notes_on_the_results": {"notes": ["Within 1.5 eV of the Fermi level the density of states, per eV and atom and averaged over about 0.1 eV, is highest (2.18) at the upper end of that range. Within 1.5 eV of the Fermi level it is lowest (0.52) at −0.75 eV."]}, "run_times": {"this_property": ["Our DFT code, r²SCAN single point with density of states (10 atoms, 196 k-points, 1,352-point k-mesh for the density of states): 1.9 min on 16 vCPUs (Intel Xeon)."]}}